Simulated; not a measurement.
{"formula": "Rb2KCaCl5", "space_group": "Immm", "property": "electric field gradients and quadrupole couplings", "method": {"name": "r²SCAN+rVV10", "program": "dft", "known_error": "In our tests on 74 crystals, 83 quadrupole couplings of various elements lay typically 10% from the measured ones, and within 25% four times in five, though small ones can be far off."}, "notes": ["The gradients are for atoms at rest. Vzz is the tensor's principal value of largest size. A coupling is the size of eQVzz/h, for the isotope's tabulated quadrupole moment Q (Stone, IAEA, INDC(NDS)-0833, 2021). A site's number counts its element's sites in the structure's order.", "The remaining notes are on the crystal's structure and ground state.", "The gap of a halide in r²SCAN+rVV10 is typically 25 to 35% too narrow, by our tests."], "caution": "Some of these results are doubtful; see the notes after them.", "structure": {"cell": {"a": 5.168, "b": 7.435, "c": 15.597}, "sites": [["Rb", "4i", 0, 0, 0.2933], ["K", "2b", 0, 0.5, 0.5], ["Ca", "2d", 0.5, 0, 0.5], ["Cl", "2c", 0.5, 0.5, 0], ["Cl", "8l", 0, 0.2469, 0.1251]], "relaxed_in": "r²SCAN+rVV10", "starting_structure": "a calculated one from the Alexandria database"}, "values": {"sites": {"Rb": {"Vzz_1e21_V_per_m2": -3.58, "asymmetry": 0.12, "isotope": "87Rb", "quadrupole_coupling_size_MHz": 11.6, "highest_NQR_line_MHz": 5.8}, "K": {"Vzz_1e21_V_per_m2": -0.7, "asymmetry": 0.96, "isotope": "39K", "quadrupole_coupling_size_MHz": 1.01, "highest_NQR_line_MHz": 0.58}, "Ca": {"Vzz_1e21_V_per_m2": -0.77, "asymmetry": 0.74, "isotope": "43Ca", "quadrupole_coupling_size_MHz": 0.758, "highest_NQR_line_MHz": 0.153}, "Cl1": {"Vzz_1e21_V_per_m2": -1.43, "asymmetry": 0.97, "Vzz_axis": "along c", "isotope": "35Cl", "quadrupole_coupling_size_MHz": 2.82, "highest_NQR_line_MHz": 1.62}, "Cl2": {"Vzz_1e21_V_per_m2": -1.61, "asymmetry": 0.23, "Vzz_axis": "at 65° to its shortest bond (to Ca)", "isotope": "35Cl", "quadrupole_coupling_size_MHz": 3.18, "highest_NQR_line_MHz": 1.6}}}, "ground_state": {"method": "r²SCAN+rVV10", "program": "dft", "energy_above_hull_meV_per_atom": 74, "magnetic_order": "none"}, "notes_on_the_results": {"notes": ["By Löwdin's projections, Cl1's p orbital along the axis of Vzz holds 1.90 electrons, and the two across it 1.86 each on average; Cl2's p orbital along the axis of Vzz holds 1.92 electrons, and the two across it 1.90 each on average. These counts move charge from anions to cations, so they compare only between sites with like neighbours, and to about 0.03 electron. In our tests an imbalance of under 0.2 electron followed the gradient poorly.", "Where the asymmetry is near 1, Vzz's sign and axis say little."]}, "run_times": {"this_property": ["r²SCAN+rVV10 single point with electric field gradients (9 atoms, 135 k-points): 19 s on 4 vCPUs (Intel Xeon).", "r²SCAN+rVV10 single point (9 atoms, 135 k-points): 28 s on 4 vCPUs (Intel Xeon).", "Together these used 3.1 vCPU-minutes."]}}